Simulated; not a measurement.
{"formula": "Ca7NbSi4O17F", "space_group": "Pc", "property": "point defect", "of": {"defect": "Al on Si's site", "site": ["Si", "2a", 0.0321, 0.4321, 0.4495]}, "method": {"name": "HSE06 supercell at one k-point, with the atoms held where r²SCAN left them after a search in PBEsol, and corrected for its size", "program": "VASP 6.6.1, with our DFT code for the band gap and the permittivities, and pydefect 0.10.1 for the correction"}, "notes": ["Only the nearest neighbours are listed, so longer bonds may be left out.", "In such a compound of Nb, HSE06's gap may be too wide as well as too narrow, and the levels' depths err with it.", "The remaining notes are on the crystal's structure and ground state.", "In a wide-gap oxide of Ti, V, Nb, Ta, Mo or W, the gap in r²SCAN is typically 0 to 15% below the measured edge of absorption, by our tests."], "caution": "Some of these results are doubtful; see the notes after them.", "structure": {"cell": {"a": 7.382, "b": 10.436, "c": 10.824, "beta": 109.7}, "sites": [["Ca", "2a", 0, 0.1197, 0], ["Ca", "2a", 0.1358, 0.3345, 0.7345], ["Ca", "2a", 0.2054, 0.1479, 0.3773], ["Ca", "2a", 0.3299, 0.3643, 0.152], ["Ca", "2a", 0.5132, 0.1294, 0.9783], ["Ca", "2a", 0.647, 0.3466, 0.7478], ["Ca", "2a", 0.7135, 0.1677, 0.3908], ["Nb", "2a", 0.8258, 0.3603, 0.1271], ["Si", "2a", 0.0321, 0.4321, 0.4495], ["Si", "2a", 0.3347, 0.0535, 0.6924], ["Si", "2a", 0.4492, 0.4458, 0.4323], ["Si", "2a", 0.8959, 0.0581, 0.7018], ["O", "2a", 0.0158, 0.2805, 0.4687], ["O", "2a", 0.0565, 0.2629, 0.1862], ["O", "2a", 0.1131, 0.0306, 0.6942], ["O", "2a", 0.2602, 0.4733, 0.4776], ["O", "2a", 0.3155, 0.002, 0.5481], ["O", "2a", 0.3912, 0.2021, 0.727], ["O", "2a", 0.4181, 0.4694, 0.8011], ["O", "2a", 0.4561, 0.0348, 0.3138], ["O", "2a", 0.4541, 0.2974, 0.3941], ["O", "2a", 0.6244, 0.4877, 0.5627], ["O", "2a", 0.6418, 0.271, 0.1788], ["O", "2a", 0.7518, 0.2797, 0.9635], ["O", "2a", 0.7622, 0.0058, 0.5608], ["O", "2a", 0.8745, 0.2091, 0.7253], ["O", "2a", 0.9067, 0.4871, 0.3052], ["O", "2a", 0.9031, 0.0236, 0.3302], ["O", "2a", 1.0053, 0.4953, 0.0756], ["F", "2a", 0.233, 0.2528, 0.9564]], "relaxed_in": "r²SCAN", "starting_structure": "a measured one from the Crystallography Open Database"}, "values": {"host_band_gap_eV": 5.59, "stable_charges": [0, -1], "transition_levels": [{"charges": "0/-1", "above_valence_band_eV": 1.01, "below_conduction_band_eV": 4.58}]}, "ground_state": {"method": "r²SCAN", "program": "our DFT code", "energy_above_hull_meV_per_atom": 0, "magnetic_order": "none"}, "notes_on_the_results": {"notes": ["Charges from +1 to −1 were calculated, in a supercell of 120 atoms whose images lie 10.9 Å apart. There, at one mean-value k-point, away from Γ, VASP relaxed eleven defect structures with PBEsol, and then, with r²SCAN, the best at each charge that the defect held. A relaxation stops, often at its first step in the second functional, once it is predicted to gain under 4 meV more in the first or 8 meV in the second, and that gain is counted. One that runs out of steps may have up to 50 meV left. The size correction (after Kumagai and Oba) uses a static permittivity of 9.5 to 13.3 by axis. Of three sites it is on the one that is lowest at a charge of −1, by 0.57 and 0.61 eV in PBEsol. Its other charges were started only there, and on another site its levels may differ. Of the four sites that Si has, only three were calculated.", "VASP then ran HSE06 on two of the defect's structures and on the perfect cell, with the atoms held. Those are the states that were stable in r²SCAN or might become so, and the hybrid hasn't tested any other charge. The valence-band top is the perfect cell's highest level, moved by r²SCAN's step from its k-point to the true top, and the gap of 5.6 eV is HSE06's by our DFT code.", "As the Fermi level rises through the gap, the defect's charge goes from 0 to −1. (0/−1) lies 1.01 eV above the valence-band top and 4.58 eV below the conduction-band bottom. No positive state was found to be stable in the gap.", "Counting from the valence-band top, the study from r²SCAN's energies, in the same gap, has (0/−1) at 1.10 eV.", "At a charge of −1, it has 4 O at 1.72 to 1.77 Å, where Si had 4 O at 1.60 to 1.66 Å. At a charge of 0, with one unpaired electron and 77% of the atoms' spin on one O, it has 4 O at 1.72 to 1.77 Å, where Si had 4 O at 1.60 to 1.66 Å.", "At a charge of 0, HSE06 leaves a force of 0.9 eV/Å, net of any in the perfect cell, on an atom, so that state might gain up to some tenths of an eV by relaxing."], "on_the_method": {"known_error": "Only two deep acceptors' levels were checked, which were 0.06 and 0.13 eV deeper than measured."}}, "run_times": {"this_property": ["Our DFT code, r²SCAN single point (60 atoms, 20 k-points): 20 s on 16 vCPUs (AMD EPYC).", "Our DFT code, HSE06 single point with band energies (60 atoms, 6 k-points, bands at 3 k-points): 11 min on 16 vCPUs (AMD EPYC).", "Our DFT code, r²SCAN single point with band energies (60 atoms, 36 k-points, bands at 4 k-points): 36 s on 16 vCPUs (AMD EPYC).", "Our DFT code, r²SCAN DFPT Γ-point phonons, permittivity and Born charges with their ground state (60 atoms, 20 k-points, further k-points of its own for the field's response): 9.6 min on 16 vCPUs (AMD EPYC).", "pydefect, finite-size charge corrections, 12 runs: 2 to 3 s each on 4 vCPUs, summing to 28 s.", "Its runs, timed or not, include those on the perfect crystal, and the semilocal search for the defect's structures."]}}